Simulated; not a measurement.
{"formula": "NbS2.25Se0.75", "space_group": "P2_1/m", "property": "random alloy", "of": {"alloy": "Nb(S1-xSex)3", "x": 0.25}, "method": {"name": "r²SCAN+rVV10 on a special quasirandom cell of 48 atoms, at 0 K and without the entropy of mixing", "program": "The DFT code, and icet 4.0 for the arrangement", "known_error": "We have no test on such alloys, and in our tests on eight alloys of two metals, the mixing energy missed the measured or fitted one by 17 meV per atom on average, and by 48 in Cu–Au."}, "notes": ["Neither end member was found to have moments, and the cell was calculated without spin.", "Se could take 9 kinds of site, and which it prefers wasn't sought.", "The formation energy is relative to bcc Nb, orthorhombic S₈ and trigonal Se."], "structure": {"cell": {"a": 9.734, "b": 3.391, "c": 14.989, "beta": 107.84}, "sites": [["Nb", "2e", 0.0276, 0.25, 0.382], ["Nb", "2e", 0.3384, 0.25, 0.0406], ["Nb", "2e", 0.3917, 0.25, 0.7041], [{"S": 0.75, "Se": 0.25}, "2e", 0.1257, 0.25, 0.5653], [{"S": 0.75, "Se": 0.25}, "2e", 0.4065, 0.25, 0.2242], [{"S": 0.75, "Se": 0.25}, "2e", 0.4605, 0.25, 0.9056], [{"S": 0.75, "Se": 0.25}, "2e", 0.5847, 0.25, 0.4141], [{"S": 0.75, "Se": 0.25}, "2e", 0.7741, 0.25, 0.2526], [{"S": 0.75, "Se": 0.25}, "2e", 0.7668, 0.25, 0.5968], [{"S": 0.75, "Se": 0.25}, "2e", 0.8266, 0.25, 0.0698], [{"S": 0.75, "Se": 0.25}, "2e", 0.8384, 0.25, 0.9293], [{"S": 0.75, "Se": 0.25}, "2e", 0.932, 0.25, 0.7344]], "relaxed_in": "r²SCAN+rVV10", "starting_structure": "one between the relaxed NbS3 and NbSe3, both begun in the structure of NbS3, which is a calculated one from the Materials Project"}, "values": {"mixing_energy_meV_per_atom": 8.1, "interaction_parameter_eV_per_shared_site": 0.058, "formation_energy_eV_per_atom": -0.922, "density_g_per_cm3": 4.74, "volume_Å3_per_atom": 19.62, "volume_above_vegards_law_percent": 0.4}, "ground_state": {"method": "r²SCAN+rVV10", "program": "dft", "energy_above_hull_meV_per_atom": 10}, "notes_on_the_results": {"notes": ["The mixing energy takes the end members on the cell's own k-points, and would be 8.2 meV per atom with them on their usual meshes. In our tests on small cells of metals, the k-points left errors of up to 4 meV per atom in the mixing energy.", "The structure is the supercell's average, in NbS3's symmetry, and the atoms lie up to 0.15 Å from its sites. A learned potential took the relaxation's first steps, and DFT finished it."]}, "run_times": {"this_property": ["r²SCAN+rVV10 single point, 4 runs (24 atoms): from 7 s (72 k-points, light settings) to 13 s (72 k-points, spin-polarised, light settings) on 16 vCPUs (AMD EPYC), summing to 43 s.", "r²SCAN+rVV10 relaxation, 2 runs (24 atoms): 26 s (84 k-points, 9 steps) and 28 s (192 k-points, 6 steps) on 16 vCPUs (AMD EPYC).", "r²SCAN+rVV10 single point with band energies (24 atoms, 96 k-points, bands at 162 k-points): 18 s on 16 vCPUs (AMD EPYC).", "The learned potential PET-MAD, first guess at the structure, which DFT may not use (24 atoms): 15 s on 4 vCPUs (AMD EPYC).", "r²SCAN+rVV10 single point, 8 runs: from 15 s (24 atoms, 60 k-points, light settings) to 2.7 min (48 atoms, 120 k-points) on 16 vCPUs, summing to 5.8 min.", "r²SCAN+rVV10 relaxation, 6 runs: from 24 s (24 atoms, 30 k-points, 5 steps) to 92 s (24 atoms, 72 k-points, 10 steps) on 16 vCPUs, summing to 5.0 min.", "r²SCAN+rVV10 single point with band energies (24 atoms, 84 k-points, bands at 168 k-points): 92 s on 16 vCPUs (Intel Xeon).", "The learned potential PET-MAD, relaxations of the shaken end members, with the choice of their supercell (48 atoms): 68 s on 4 vCPUs (AMD EPYC).", "icet and the learned potential PET-MAD, search for a special quasirandom structure, and its relaxation to start DFT from (48 atoms): 50 s on 4 vCPUs (AMD EPYC).", "r²SCAN+rVV10 relaxation, unconverged (48 atoms, 48 k-points, 6 steps): 4.8 min on 16 vCPUs (Intel Xeon).", "Together these used 5.2 vCPU-hours.", "Its runs, timed or not, include those on its pure end members."]}}